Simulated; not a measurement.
{"formula": "Sr2Au4ZnSi3", "space_group": "P-4m2", "property": "plasma frequency and Fermi velocity", "method": {"name": "r²SCAN", "program": "The DFT code and BoltzTraP2 26.3.1", "known_error": "In our tests on 28 metals, its plasma frequencies missed the measured ones by 13% in the median and were mostly too high, most of all in the magnets Fe and FeSn, at 1.7 and 2.6 times the measured."}, "notes": ["BoltzTraP2 interpolated the bands from 660 irreducible k-points. The sums over the Fermi surface are at 300 K, without spin–orbit coupling. The plasma frequency is Drude's, unscreened. All electrons are taken to have one mean free path λ, which isn't calculated. Correlations that make electrons heavier are left out."], "structure": {"cell": {"a": 4.418, "c": 10.304}, "sites": [["Sr", "2g", 0, 0.5, 0.2489], ["Au", "1a", 0, 0, 0], ["Au", "1b", 0.5, 0.5, 0], ["Au", "2g", 0, 0.5, 0.629], ["Zn", "1c", 0.5, 0.5, 0.5], ["Si", "1d", 0, 0, 0.5], ["Si", "2g", 0, 0.5, 0.8702]], "relaxed_in": "r²SCAN", "starting_structure": "a calculated one from the Alexandria database"}, "values": {"plasma_frequency_eV": 5.08, "rms_fermi_velocity_1e5_m_per_s": 7.02, "resistivity_times_mean_free_path_1e-16_ohm_m2": 14.4, "lowest_plasma_frequency_eV": 4.72, "highest_plasma_frequency_eV": 5.25, "resistivity_times_mean_free_path_along_best_axis_1e-16_ohm_m2": 13.0, "resistivity_times_mean_free_path_along_worst_axis_1e-16_ohm_m2": 18.5}, "ground_state": {"method": "r²SCAN", "program": "dft", "energy_above_hull_meV_per_atom": 6, "magnetic_order": "none"}, "notes_on_the_results": {"notes": ["The plasma frequency is 5.25 eV in the ab plane and 4.72 along c, with a root mean square of 5.08. On their own k-mesh, these sums have 0.40 states per eV and atom at the Fermi level.", "The resistivity times λ is 13.0 × 10⁻¹⁶ Ω m² in the ab plane and 18.5 along c, with a harmonic mean of 14.4."]}, "run_times": {"this_property": ["r²SCAN single point with band energies (10 atoms, 256 k-points, bands at 50 k-points): 26 s on 4 vCPUs (AMD EPYC).", "r²SCAN single point with band energies, 6 runs (10 atoms, 256 k-points): from 14 s (bands at 115 k-points) to 33 s (bands at 320 k-points) on 16 vCPUs (AMD EPYC), summing to 2.3 min.", "BoltzTraP2, band interpolation and Boltzmann transport, 4 runs (10 atoms, 7 bands): from 10 s (50 irreducible k-points) to 13 s (660 irreducible k-points) on 4 vCPUs (AMD EPYC), summing to 46 s.", "Together these used 42 vCPU-minutes."]}}